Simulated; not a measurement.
{"material": "amorphous Ni₅₉Ti₂₅Nb₉Zr₇", "nominal_atomic_percent": {"Nb": 9.0, "Ni": 59.0, "Ti": 25.0, "Zr": 7.0}, "how_its_cells_were_made": "The learned potential PET-MAD-S 1.6 cooled 6 melts of about 100 atoms (starting temperature 1800 to 2200 K) at 14 to 17 K/ps, with its pressure corrected to DFT's, to 45% of their starting temperature, and then to 300 K in a few ps. VASP, in r²SCAN at one k-point, without spin, then relaxed each glass's atoms and volume at 0 K. So fast a quench leaves more disorder than a real glass has, and the composition may really crystallise or unmix.", "cells": 6, "density": {"method": "The volume that VASP's r²SCAN gave after the learned potential's quench.", "known_error": "Against 31 measured amorphous metals it was 3% high on average, and its root-mean-square error in a change was 9%.", "g_per_cm3": 7.57}, "resistivity": {"method": "Calculated by the Kubo–Greenwood formula, in r²SCAN without spin, by our plane-wave PAW DFT code, at 500 eV on a shifted 3×3×3 mesh. The formula's delta function is broadened to a half-width of 0.1 eV at 1/e of its height. The cells' conductivities are averaged over the axes and then over the cells. The structure is VASP's relaxed one, with no thermal motion, so the temperature enters only by the Fermi function. Spin–orbit coupling, localisation beyond the cell, and a real sample's impurities, voids and surfaces are left out.", "known_error": "It narrowly missed our bar on 93 measured amorphous metals with under 40% of Mn, Fe and Co. It was about 10% low on average, and the root-mean-square error of the logarithm was 26% (32% among films), against 53% for one constant. By a split made afterwards, the 71 that are based on transition metals give 21% against 28%, with 83% of clearly different pairs in the right order, where our bar is 85%. All ten that measure over 300 µΩ cm came out at 0.4 to 0.7 of that. Only one of the 93 held nitrogen, and none was a boride or phosphide of an early transition metal.", "numerical_tests": "In tests on other cells, a 4×4×4 mesh moved seven resistivities by −2 to +7%. In PBEsol, 200 atoms moved three glasses' by about 1%, and raised a better conductor's by 19%. Our own sum on VASP's matrix elements agreed within 3% in three cells, in r²SCAN and PBEsol.", "cautions": ["Some of these results are doubtful; see the notes after them."], "at_300_k_microohm_cm": 186.0, "its_standard_error_over_the_cells": 5.0, "by_cell_microohm_cm": {"1": 191.0, "2": 199.0, "3": 194.0, "4": 189.0, "5": 179.0, "6": 167.0}, "at_other_broadenings_microohm_cm": {"0.05 eV": 190.0, "0.2 eV": 178.0, "0.4 eV": 169.0}, "notes_on_the_results": {"cautions": ["In cells 2, 3 and 5, the program found no broadening at which the conductivity is level at 300 K.", "Among the checked alloys that were calculated at 100 to 200 µΩ cm, one constant did as well as this method (22%), so a small difference from another such alloy may not be real."]}}, "thermal_conductivity": {"method": "The electrons' part is from the same Kubo–Greenwood sums, in r²SCAN without spin, by our plane-wave PAW DFT code. The vibrations' part is by the harmonic theory of Allen and Feldman, in r²SCAN without spin, by our plane-wave PAW DFT code. That relaxed the atoms of cells 1 and 2 again, and found the force constants by perturbation theory, at 500 eV and Γ with the levels smeared by 0.2 eV. They were interpolated to 4×4×4 wavevectors, and the theory's delta function was given a standard deviation of 0.58 to 0.61 meV. The structure is frozen at every temperature. Anharmonicity and the long free paths of sound waves are left out.", "known_error": "It failed our check on 17 totals from laboratories, with a root-mean-square error of the logarithm of 44%, against 42% for a guess from one resistivity for all. Without one paper's three Fe–Sn films, whose values are indirect, those are 27 and 39%. By a split made afterwards, the seven non-magnetic ones, all bulk glasses of Zr or Pd, give 9 and 15%, but are too few to judge by. The electrons' part has the resistivity's error. In five non-magnetic glasses the vibrations' part was 0.4 to 0.8 of what the measured total leaves after the Wiedemann–Franz law. Only room temperature was compared.", "total_at_300_k_w_per_m_k": 4.76, "electrons_part_at_300_k_w_per_m_k": 3.99, "their_lorenz_number_v2_per_k2": 2.47e-08, "vibrations_part_at_300_k_w_per_m_k": 0.77, "total_by_temperature_w_per_m_k": {"100 K": 1.88, "150 K": 2.66, "200 K": 3.37, "250 K": 4.07, "300 K": 4.76, "400 K": 6.14, "500 K": 7.53, "600 K": 8.94}}, "thermopower": {"method": "The same Kubo–Greenwood sums, in r²SCAN without spin, by our plane-wave PAW DFT code.", "known_error": "It isn't converged in the mesh or the broadening, and halving or doubling that flipped its sign in about a third of 270 alloys. In three papers' nine glasses, eight of them based on Ca or Ga, its sign was right, and its root-mean-square error was 4 µV/K, against 6 for guessing zero. It didn't follow their changes with composition.", "at_300_k_microvolt_per_k": 2.7, "its_standard_error_over_the_cells": 2.0, "at_other_broadenings_microvolt_per_k": {"0.05 eV": 2.8, "0.2 eV": 1.3}}, "density_of_states": {"method": "Our sums over the same levels, in r²SCAN without spin, by our plane-wave PAW DFT code, each broadened by exp(−x²/s²) with s = 0.15 eV, and counting both spins.", "known_error": "It wasn't checked against measurements. A measured Sommerfeld coefficient is larger than the bare one, by the electrons' coupling to vibrations and spins.", "at_the_fermi_level_per_ev_and_atom": 0.81, "bare_sommerfeld_coefficient_mj_per_k2_and_mole_of_atoms": 1.9, "by_depth_below_the_fermi_level_per_ev_and_atom": {"0.5 eV": 0.9, "1 eV": 1.24, "1.5 eV": 1.97, "2 eV": 2.07, "2.5 eV": 2.15, "3 eV": 2.13, "3.5 eV": 1.57, "4 eV": 1.17, "4.5 eV": 0.64, "5 eV": 0.32, "5.5 eV": 0.24, "6 eV": 0.16, "6.5 eV": 0.11, "7 eV": 0.1, "7.5 eV": 0.06, "8 eV": 0.04}}, "thermodynamics": {"method": "Our harmonic sums over the modes of cells 1 and 2, in r²SCAN without spin, by our plane-wave PAW DFT code, at constant volume and with no part for electrons or spins.", "known_error": "They weren't checked against measurements. They leave out anharmonicity, expansion, the glass transition and the configurational entropy.", "heat_capacity_j_per_g_k": {"100 K": 0.241, "150 K": 0.314, "200 K": 0.349, "250 K": 0.368, "300 K": 0.379, "400 K": 0.391, "500 K": 0.396, "600 K": 0.4}, "vibrational_entropy_at_300_k_j_per_k_and_mole_of_atoms": 31.9, "zero_point_energy_mev_per_atom": 33.5}, "run_times": ["r²SCAN ground state and Kubo–Greenwood sums in our DFT code, 6 runs (98 to 102 atoms): 256 to 354 s each on 16 vCPUs (AMD EPYC).", "r²SCAN relaxation, perturbation theory and Allen–Feldman sums in our DFT code, 2 runs (98 to 102 atoms): 837 to 865 s each on 16 vCPUs (AMD EPYC)."]}